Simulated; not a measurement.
{"formula": "Cs2Zn3S4", "space_group": "Ibam", "property": "band gap", "method": {"name": "HSE06, without phonons or spin–orbit coupling, but for the values that name the coupling", "program": "dft"}, "structure": {"cell": {"a": 5.785, "b": 11.265, "c": 13.848}, "sites": [["Cs", "8j", 0.2337, 0.3796, 0], ["Zn", "4a", 0, 0, 0.25], ["Zn", "8g", 0, 0.2743, 0.25], ["S", "16k", 0.2213, 0.1329, 0.1561]], "relaxed_in": "r²SCAN+rVV10", "starting_structure": "a calculated one from the Materials Project"}, "values": {"band_gap_eV": 4.09, "gap_type": "direct", "valence_top_at": "Γ", "conduction_bottom_at": "Γ", "least_direct_gap_eV": 4.09, "band_gap_with_spin_orbit_eV": 4.06}, "ground_state": {"method": "r²SCAN+rVV10", "program": "dft", "energy_above_hull_meV_per_atom": 0, "band_gap_eV": 3.49, "magnetic_order": "none"}, "notes_on_the_results": {"notes": ["The gap with spin–orbit coupling is HSE06's, less the 0.03 eV that the coupling takes from the gap in r²SCAN on this structure."], "on_the_method": {"known_error": "In our tests on crystals other than halides to which it gave 4 to 6 eV, HSE06 missed 14 measured band gaps by 0.4 eV on average, nearly always too narrow, and 28 edges of absorption by as much, either way."}}, "run_times": {"this_property": ["HSE06 single point with band energies (18 atoms, 16 k-points, bands at 4 k-points): 29 s on 16 vCPUs (AMD EPYC).", "r²SCAN single point (18 atoms, 24 k-points): 15 s on 4 vCPUs (AMD EPYC).", "r²SCAN single point (18 atoms, 128 k-points): 10 s on 16 vCPUs (AMD EPYC).", "r²SCAN single point with band energies (18 atoms, 24 k-points, bands at 58 k-points): 13 s on 16 vCPUs (AMD EPYC).", "r²SCAN single point with band energies (18 atoms, 24 k-points, bands at 16 k-points): 24 s on 4 vCPUs (AMD EPYC).", "r²SCAN+SOC single point with band energies (18 atoms, 24 k-points, with a search for the band edges over many further k-points): 21 s on 16 vCPUs (AMD EPYC).", "Together these used 22 vCPU-minutes.", "Of these, the runs added for a study of the band edges with spin–orbit coupling (methods run: r²SCAN, r²SCAN+SOC) used 14 vCPU-minutes.", "A calculation may also rest on runs that weren't added for it."]}}